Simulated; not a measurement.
{"formula": "CdSnP2", "space_group": "I-42d", "property": "barrier to an ion's migration", "of": {"ion": "Cd", "charge": 2, "mechanism": "interstitial", "path": "the easiest"}, "method": {"name": "r²SCAN+rVV10 in a supercell, on paths from nudged elastic bands in the learned potential PET-MAD", "program": "The DFT code, with UPET 0.3.1 and ASE 3.30 for the paths", "known_error": "For insulators' own interstitials we have compared only four barriers with measurements, and plain r²SCAN was 0.2 to 0.4 eV too low for F in three fluorites, and 0.06 for Ag in AgBr."}, "notes": ["The barrier is the least energy, above the lowest form of one isolated interstitial, at which the hops that were found join into an endless path. The energy to make the interstitial, its binding to other defects, and zero-point motion are left out.", "The supercell has 64 atoms and repeats every 11.8 Å, with the crystal's lattice held. The interstitial is made by adding Cd²⁺, against a uniform background charge, so no polaron goes with it.", "The potential's own figures, the hops' lengths and the size corrections come from structures that the learned potential PET-MAD relaxed and DFT didn't. The potential was trained on r²SCAN, and has no notion of charge.", "Each energy has its own size correction, for the strain between the defect and its periodic copies, which the potential finds in a cell of 320 atoms.", "The limiting hop is that of DFT's path, and needn't be the one that sets the potential's own barrier.", "The search follows a limited number of forms and hops, and can miss a lower path.", "Fixed settings of the search for hops, unless a run says otherwise: BFGS relaxes the defect's forms to 0.015 eV/Å or for 150 steps, whichever comes first. Each hop is first relaxed halfway along, in up to 5 of the roomiest ways past the atoms in between. Only hops that may bear on a barrier, and a few more, get a band, by one of those ways. Another way gets one only if its middle lies below that band's top, so a lower way can be missed. A band starts with 5 to 9 images between its ends, and has springs of 1 eV/Å² and the improved tangent. FIRE moves it to 0.3 eV/Å or for 25 steps, and then, with its top image climbing and looser limits for the others, to 0.04 eV/Å or for 80 steps. A band that passes a resting place is split there. A top image that hasn't settled is then moved on its own, by BFGS. A hop is given up if its ends relax to other places, if over 0.12 eV/Å is left on its top image, or if an atom jumps over 2.2 Å between images. In a larger cell BFGS relaxes each form and saddle to 0.01 eV/Å or for 110 steps, with a saddle kept from moving along its band. Any band still running 120 minutes into the search is stopped, and so is any relaxation at 180 minutes.", "Fixed settings of DFT's correction of a hop: it takes up to 10 quasi-Newton steps, which start from the potential's force constants and move no atom over 0.2 Å. They end once the next is predicted to change the energy by under 0.02 eV, or 0.06 after the last that is allowed, and that change is added. A saddle whose first forces reach 0.15 eV/Å (rms) is also tested by a step off it, if any step is left.", "The values leave out spin–orbit coupling."], "caution": "The crystal's structure or ground state is in some doubt; see the notes after the results.", "values": {"barrier_eV": 0.36, "path_crosses_the_crystal": "along a, or along a like direction in a separate row", "hops_calculated_in_DFT": [{"between": "form A and form A", "atoms_move_by_Å": [2.98, 2.94], "saddle_above_the_lowest_form_eV": 0.36}, {"between": "form A and form B", "length_Å": 2.2, "saddle_above_the_lowest_form_eV": 0.39}, {"between": "form B and form B", "atoms_move_by_Å": [2.31, 2.31], "saddle_above_the_lowest_form_eV": 0.47}, {"between": "form A and form B", "atoms_move_by_Å": [2.7, 2.33], "saddle_above_the_lowest_form_eV": 0.52}], "energy_above_the_lowest_form_eV": {"form A": 0.0, "form B": 0.36}, "neighbours_of_the_ion_that_moves_farthest": {"at_the_limiting_saddle": "2 P at 2.40 Å and 3 Sn at 3.46 to 3.52 Å", "nearest_other_atom_there": "Cd at 2.79 Å", "nearest_P_there_had_they_not_moved": "2.00 to 2.16 Å"}, "size_correction_in_the_barrier_eV": -0.06, "by_the_learned_potential_alone": {"barrier_eV": 0.41, "energies_along_the_limiting_hop_without_size_correction_eV": [0.0, 0.26, 0.49, 0.54, 0.48, 0.25, 0.0], "limiting_hop_bows_by_Å": 0.0}}, "structure": {"cell": {"a": 5.91, "c": 11.553}, "sites": [["Cd", "4a", 0, 0, 0], ["Sn", "4b", 0, 0, 0.5], ["P", "8d", 0.2571, 0.25, 0.125]], "relaxed_in": "r²SCAN+rVV10", "starting_structure": "a calculated one from the Materials Project"}, "ground_state": {"method": "r²SCAN+rVV10", "program": "dft", "energy_above_hull_meV_per_atom": 0, "magnetic_order": "none"}, "notes_on_the_results": {"notes": ["As the potential relaxes it, without DFT, the interstitial can rest in several forms. Form A is at (0.00, 0.00, 0.23), with 4 P at 2.57 to 2.61 Å and 3 Sn at 3.17 to 3.25 Å. Form B, which is 0.40 eV higher, is at (0.25, 0.32, 0.37), with 5 P at 2.66 to 2.94 Å and 2 Sn at 3.03 Å.", "For the lowest interstitial and 1 of the other saddles, DFT's energy is that of a structure which the potential relaxed and DFT didn't, since DFT's forces on it were already small.", "On the potential's interstitial and saddle, r²SCAN+rVV10 found forces of 0.05 eV/Å (rms). Relaxing the saddle in r²SCAN+rVV10 moved atoms by up to 0.11 Å. That took 1 step for the saddle.", "Of 15 candidate hops, the potential has a finished band for 13. With no correction for the cell's size, it has the limiting hop's top at 0.54 eV. The lowest hops that this calculation left to the potential are one from form A to form A, in which 2 atoms move together, by 2.94 and 2.70 Å, with its top at 0.48 eV; one from form A to form B, in which 2 atoms move together, by 2.94 and 2.31 Å, at 0.49 eV; one from form A to form A, in which 2 atoms move together, by 2.70 and 2.70 Å, at 0.59 eV.", "Joining hops into one network in all three directions takes 0.47 eV without a size correction, by a calculation that rests partly on structures which only the potential relaxed.", "In the supercell the potential has 0.39 eV for the saddle that limits its own easiest path, and on the same structures, with no atom moved, a second potential, PET-OMat, has 0.38 eV.", "The remaining notes are on the crystal's structure and ground state.", "At its size, the gap in r²SCAN+rVV10 is typically 20 to 40% too narrow, by our tests, and can be under half the real one."]}, "run_times": {"this_property": ["The learned potential PET-MAD, relaxations and nudged elastic bands for an interstitial's hops, then single points of the smaller cell in PET-OMat (65 atoms, at least 13 paths, minima and saddles relaxed again with 321 atoms): 41 min on 16 vCPUs (AMD EPYC).", "The learned potential PET-MAD, finite-difference Hessian to precondition DFT's steps, 6 runs (65 atoms): 34 to 66 s each on 4 vCPUs, summing to 5.5 min.", "r²SCAN+rVV10 single point, 10 runs (65 atoms, 4 k-points, charged cell): 16 to 20 s each on 16 vCPUs (AMD EPYC), summing to 2.9 min.", "Together these used 12 vCPU-hours."]}}